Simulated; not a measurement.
{"formula": "Cu3Ge", "space_group": "Imm2", "property": "orbital make-up of the electronic states", "method": {"name": "r²SCAN, with Löwdin's projections of the states", "program": "our DFT code", "known_error": "In our tests on 61 crystals, our DFT code and VASP agreed within 0.05 eV on a centre and 1 point on a share nine times in ten, but another choice of orbitals often changes a share by 10 to 60% of itself, and typically moves a centre by 0.1 eV, or by 0.3 for an early metal's d and 0.7 for a metal's p."}, "notes": ["Our DFT code projects the states on free atoms' orbitals, made orthogonal by Löwdin's method, and our own script averages over energy, so counts and shares are approximate.", "A shell's centre is the mean energy of the middle 80% of its filled states, over all its element's atoms, and its marks are the means around their 10% and 90% points. Its count includes its share of the bonds, so a formally empty shell has one too.", "Energies are from the Fermi level, and states are counted down to −12 eV, or −17 for Ge 4s and Ge 4p. A shell may have gaps between its marks, so its centre is a mean and needn't be a level. Weight in a distant band can pull a mark far out, and the centre too.", "Densities of states are of both spins, and are converged to about 5%, except beside narrow peaks and in dips. Those at the Fermi level are averaged over about 0.1 eV, so beside a steep edge they take in its tail.", "The rest of the states lies in shells that aren't named, such as most elements' outer s, or in no orbital, as between the atoms. Most metals' empty p shells aren't projected on, so their neighbours' counts and shares take in part of that weight."], "values": {"filled_shells": {"Cu 3d": {"electrons_per_atom": 9.8, "centre_eV": -3.39, "lower_mark_eV": -4.8, "upper_mark_eV": -2.2}, "Ge 4s": {"electrons_per_atom": 1.5, "centre_eV": -9.15, "lower_mark_eV": -12.2, "upper_mark_eV": -1.8}, "Ge 4p": {"electrons_per_atom": 3.2, "centre_eV": -4.66, "lower_mark_eV": -8.4, "upper_mark_eV": -0.9}}, "states_at_the_fermi_level_per_eV_per_atom": 0.25, "mean_states_per_eV_per_atom_in_ranges_from_the_fermi_level": {"−1.5 to 0 eV": 0.34, "−0.3 to 0 eV": 0.27, "0 to 0.3 eV": 0.24, "0 to 1.5 eV": 0.25}, "shares_at_the_fermi_level_percent": {"Ge 4p": 30, "Cu 3d": 25, "Ge 4s": 8, "the rest": 37}, "states_at_the_fermi_level_per_eV_per_atom_of_its_element": {"Cu 3d": 0.085, "Ge 4s": 0.085, "Ge 4p": 0.3}}, "structure": {"cell": {"a": 2.743, "b": 8.209, "c": 4.439}, "sites": [["Cu", "2a", 0, 0, 0], ["Cu", "4d", 0, 0.2521, 0.3333], ["Ge", "2b", 0, 0.5, 0.9926]], "relaxed_in": "r²SCAN", "starting_structure": "a calculated one from the Alexandria database"}, "ground_state": {"method": "r²SCAN", "program": "our DFT code", "energy_above_hull_meV_per_atom": 77, "magnetic_order": "none"}, "notes_on_the_results": {"notes": ["Within 1.5 eV of the Fermi level the density of states, per eV and atom and averaged over about 0.1 eV, is highest (0.44) at the lower end of that range. Within 1.5 eV of the Fermi level it is lowest (0.23) at +0.90 eV.", "The remaining notes are on the crystal's structure and ground state.", "Another structure of this formula, one from the Materials Project in space group Pmmn, lies 62 meV per atom below the crystal."]}, "run_times": {"this_property": ["Our DFT code, r²SCAN single point with density of states (4 atoms, 14×14×14 k-mesh, 25×25×25 k-mesh for the density of states): 37 s on 16 vCPUs (AMD EPYC)."]}}